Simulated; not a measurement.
{"formula": "Tl2Hg3S4", "space_group": "C2/c", "property": "relaxed structure and formation energy", "method": {"name": "r²SCAN+rVV10", "program": "our DFT code", "known_error": "On compounds with a large volume per atom in our tests, it missed measured formation enthalpies by 0.06 eV per atom and volumes by 1.7% on average. Its competing phases and elements may have used any of our builds. Put on one zero, their energies agreed within 0.13 meV per atom in nine of ten, but about one magnetic run in fifty ended in another state."}, "notes": ["A learned potential took the relaxation's first steps, and DFT finished it. No distortion of lower symmetry was looked for, except any that an order of spins or orbitals brings, so the crystal may be unstable against one.", "The values with spin–orbit coupling rest on a further run, with no atom moved. All the others leave it out. In our tests on six compounds, our DFT code and VASP differed by 0.01 eV per atom on average in the coupling's effect on the formation energy.", "The hull is built from a list of measured and predicted phases of these elements, in the same method. Most of those were relaxed by a learned potential and then loosely by DFT, which in a few left the potential's cell as it was.", "Without spin–orbit coupling, which lowers free atoms of Tl, Pb, Bi and Po, the cohesive energy is too high.", "A label such as Hg1 counts that element's sites, in the structure's order.", "The formation energy is relative to hcp Tl, solid Hg and orthorhombic S₈.", "Our list of phases has no other structure of this formula, so none was compared.", "The gap in r²SCAN+rVV10 is typically 20 to 30% too narrow, by our tests."], "structure": {"cell": {"a": 11.538, "b": 6.734, "c": 12.999, "beta": 114.91}, "sites": [["Tl", "8f", 0.1744, 0.0786, 0.0499], ["Hg", "4e", 0, 0.125, 0.25], ["Hg", "8f", 0.059, 0.3869, 0.6527], ["S", "8f", 0.0888, 0.3516, 0.4265], ["S", "8f", 0.1804, 0.1117, 0.7556]], "relaxed_in": "r²SCAN+rVV10", "before_relaxation": {"source": "a measured one from the Crystallography Open Database", "space_group": "C2/c", "cell": {"a": 11.493, "b": 6.695, "c": 12.937, "beta": 114.98}, "sites": [["Tl", "8f", 0.174, 0.0785, 0.0494], ["Hg", "4e", 0, 0.1252, 0.25], ["Hg", "8f", 0.0616, 0.3869, 0.6522], ["S", "8f", 0.0871, 0.3527, 0.4256], ["S", "8f", 0.1787, 0.1093, 0.7566]]}}, "values": {"formation_energy_eV_per_atom": -0.31, "energy_above_hull_meV_per_atom": 0, "cohesive_energy_eV_per_atom": 2.45, "band_gap_eV": 1.77, "gap_is_direct": false, "least_direct_gap_eV": 1.98, "density_g_per_cm3": 8.26, "volume_Å3_per_atom": 25.45, "magnetic_order": "none", "formation_energy_with_spin_orbit_eV_per_atom": -0.288, "band_gap_with_spin_orbit_eV": 1.76, "least_direct_gap_with_spin_orbit_eV": 1.85, "dimensions_of_bonding": 3, "is_polar": false, "nearest_neighbours_Å": {"Hg–S": 2.36, "Tl–S": 2.94}, "neighbours": {"Tl": "4 S at 2.94 to 3.26 Å, 1 Tl at 3.46 Å and 1 Hg at 3.54 Å [TlS₄, all to one side, with angles of 71 to 158°; 1 more S at 3.67 Å]", "Hg1": "4 S (2 at 2.58 and 2 at 2.60 Å) [HgS₄ tetrahedron, angles 104 to 114°]", "Hg2": "4 S (2 at 2.36 to 2.37 and 2 at 3.11 to 3.12 Å, the nearest two 167° apart), 1 Hg at 3.34 Å and 1 Tl at 3.54 Å [HgS₄, with angles of 85 to 167°]", "S1": "3 Hg (1 at 2.36, 1 at 2.58 and 1 at 3.11 Å, the nearest two 96° apart) and 2 Tl at 3.03 and 3.26 Å", "S2": "3 Hg (1 at 2.37, 1 at 2.60 and 1 at 3.12 Å, the nearest two 101° apart) and 2 Tl at 2.94 and 3.16 Å"}, "lowest_mixture_of_other_formulas": [{"formula": "HgS", "space_group": "P3_221", "share_of_atoms": 0.667, "formation_energy_eV_per_atom": -0.242, "structure_is_from": "the Materials Project"}, {"formula": "Tl2S", "space_group": "P3", "share_of_atoms": 0.333, "formation_energy_eV_per_atom": -0.418, "structure_is_from": "the Materials Project"}], "energy_above_that_mixture_meV_per_atom": -10}, "measured": ["Measured at an unlisted temperature: a = 11.493 Å, b = 6.695 Å, c = 12.937 Å and β = 114.98° (Johnsen et al., Chemistry of Materials, 2011; COD 4000817). The relaxed volume is 1.5% larger. In the measured cell, the relaxed fractional coordinates put every atom within 0.04 Å of its measured place.", "The measured optical gap is 2.05 eV, at an unstated temperature, taken here to be of the form with space group C2/c (Johnsen et al., Chemistry of Materials, 2011).", "Measured: volume 25.07 Å³/atom (293 K, diffraction)."], "notes_on_the_results": {"notes": ["Through its 4 S, Tl shares edges with 1 Tl and 2 Hg, and corners with 2 Tl (Tl–S–Tl 145°) and 8 Hg. Through its 4 S, Hg1 shares corners with 8 Tl and 8 Hg (Hg–S–Hg 96 to 136°). Through its 4 S, Hg2 shares edges with 2 Tl and 1 Hg, and corners with 4 Tl and 6 Hg (Hg–S–Hg 96 to 147°).", "No moments survive from a start with parallel spins.", "The band gap is indirect, from a point near k = (0.73, 0.4, −0.24) to Γ. The least direct gap lies at the zone-boundary point k = (0.5, 0.5, 0). Here k is in the reciprocal axes of the conventional cell."]}, "run_times": {"relaxation_and_ground_state": ["Our DFT code, r²SCAN+rVV10 single point, 2 runs (18 atoms): 10 s (15 k-points) and 40 s (24 k-points, spin-polarised) on 4 vCPUs (Intel Xeon).", "Our DFT code, r²SCAN+rVV10 relaxation (18 atoms, 24 k-points, 8 steps): 36 s on 4 vCPUs (Intel Xeon 6975P-C).", "Our DFT code, r²SCAN+rVV10 relaxation (18 atoms, 96 k-points, 2 steps): 3 s on one H100 GPU.", "Our DFT code, r²SCAN+rVV10 single point with band energies, 4 runs (18 atoms, 24 k-points): from 12 s to 44 s (both of those: bands at 17 k-points) on 4 vCPUs, summing to 1.7 min.", "Our DFT code, r²SCAN+rVV10+SOC single point with band energies (18 atoms, 15 k-points, bands at 13 k-points): 44 s on 4 vCPUs (Intel Xeon Platinum 8488C).", "Together these used 16 vCPU-minutes and 3 s of an H100."]}}